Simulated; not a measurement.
{"material": "amorphous Al₀.₉Ta₀.₁O₁.₆ on InP", "family": "amorphous insulators on silicon, germanium and other cubic channels", "design": {"channel": "InP", "host": "Al", "guest": "Ta", "share": 0.1, "nitrogen": 0}, "what": "one cell of amorphous Al₀.₉Ta₀.₁O₁.₆", "formula": "Al41Ta5O74", "method": "Quenched from the melt with the learned potential PET-MAD, which also gave the vibrations, and relaxed with its cell in r²SCAN (our DFT code). The gap with vibrations is from one snapshot, so its difference from the gap at rest is noisy. A gap is at Γ. It passes over one filled level for every 20 anions, and up to as many empty ones that are spread over fewer than ten atoms. The number of empty levels that are passed over is 4 in r²SCAN, 4 in HSE06, and in dielectric-dependent PBE0 3 at rest and 4 in the snapshot. So those four gaps may not all end on the same level. With 3 empty levels passed over in each, and the same filled ones, the gaps would be 4.33, 5.53, 7.21 and 6.81 eV. Our DFT code is version 0.2.0, and VASP is version 6.6.1, in our patched build r10. PET-MAD gives forces in two ways, as the gradient of its energy and by a quicker direct prediction, which needn't agree with it. This cell was quenched with the gradient, and the glasses in the method's own check against measurements with the direct forces. The optical permittivity is from r²SCAN in VASP.", "check_against_measurements": {"summary": "This method failed its check, against internal photoemission from one group on 12 channels and photoemission from seven groups on silicon. Between channels, a change in the insulator's conduction edge over the channel's valence edge was 0.68 eV off (root mean square), where 0.5 was allowed and predicting no change gives 0.70. A change of insulator was 0.69 eV off for electrons, against 0.64, and 0.87 for holes, against 0.92. Without silica, both were about twice as far off as predicting no change. Against internal photoemission, the conduction edges of insulators other than silica lay 0.5 eV too low on silicon, on average, and 0.5 eV too high on germanium. Barriers for holes were 0.7 eV too high on average, and Al₂O₃'s and HfO₂'s on silicon 0.9 to 2.3 eV too high. Nine of the alloy channels weren't compared, SiGe among them. The channel's gap, which the barrier for electrons subtracts, is unchecked, as are the density, the permittivity and the bonds.", "properties": {}}, "caveats": ["By our own rule, a cell is partly crystallised if its cations' strongest Bragg peak is over half a perfect crystal's. Glassy ones have 0.15 to 0.4 of it, and some lie between.", "The hybrid's gaps of these glasses can miss those of real films by about 2 eV either way. Silica's is 9.9 eV against a measured 8.9 (Afanas'ev and Stesmans, 2000)."], "quench_ps": 13.8, "partly_crystallised": false, "density_g_cm3": 3.849, "optical_permittivity_zz": 2.936, "gap_ev": {"r2scan": 4.398, "hse06": 5.614, "dielectric_dependent_pbe0": 7.205, "dielectric_dependent_pbe0_with_vibrations": 7.033}, "cations": {"Al": {"anions_around": 4.561, "median_bond_angstrom": 1.809}, "Ta": {"anions_around": 6.0, "median_bond_angstrom": 1.96}}, "largest_force_left_ev_angstrom": 0.025, "structure_from_learned_potential": {"lattice_angstrom": [[11.095, 0.0, 0.0], [0.0, 11.095, 0.0], [0.0, 0.0, 11.095]], "sites_fractional": [["O", 0.6801, 0.5179, 0.6117], ["O", 0.2923, 0.6031, 0.2156], ["O", 0.5978, 0.3569, 0.8312], ["O", 0.5189, 0.2098, 0.0108], ["O", 0.0475, 0.3287, 0.7485], ["O", 0.9812, 0.098, 0.1006], ["O", 0.9539, 0.8821, 0.0458], ["Al", 0.0133, 0.7252, 0.2218], ["O", 0.9896, 0.2774, 0.2458], ["O", 0.4307, 0.1106, 0.2162], ["O", 0.0968, 0.6932, 0.0832], ["O", 0.756, 0.1633, 0.9107], ["O", 0.8964, 0.8169, 0.2846], ["O", 0.7912, 0.1833, 0.4032], ["Al", 0.5579, 0.0528, 0.6533], ["O", 0.44, 0.1696, 0.6382], ["Al", 0.4581, 0.9505, 0.1866], ["Al", 0.0106, 0.4227, 0.3189], ["O", 0.3419, 0.8467, 0.2157], ["Ta", 0.346, 0.5099, 0.6441], ["O", 0.9775, 0.0405, 0.3266], ["Al", 0.5798, 0.838, 0.9368], ["Al", 0.9286, 0.4941, 0.9626], ["Al", 0.0108, 0.0125, 0.9568], ["Al", 0.0704, 0.6459, 0.7498], ["Ta", 0.8025, 0.6201, 0.6524], ["Al", 0.2619, 0.4474, 0.1538], ["O", 0.5154, 0.9476, 0.0359], ["O", 0.3732, 0.2639, 0.4049], ["Al", 0.2891, 0.2155, 0.6846], ["Al", 0.7144, 0.8408, 0.2678], ["Al", 0.2903, 0.8647, 0.8685], ["O", 0.2565, 0.2277, 0.0714], ["O", 0.3799, 0.9848, 0.4022], ["Ta", 0.6829, 0.3025, 0.9687], ["Ta", 0.5269, 0.2569, 0.4834], ["Al", 0.0396, 0.1656, 0.7323], ["O", 0.2076, 0.0404, 0.2454], ["O", 0.2973, 0.5057, 0.4511], ["O", 0.7268, 0.8807, 0.8791], ["Al", 0.9063, 0.9647, 0.1935], ["O", 0.8346, 0.4325, 0.3365], ["Al", 0.7072, 0.6052, 0.0991], ["O", 0.1425, 0.7944, 0.2711], ["O", 0.8062, 0.7957, 0.6507], ["Al", 0.1297, 0.3834, 0.8912], ["O", 0.1814, 0.7099, 0.8503], ["O", 0.4641, 0.8094, 0.8305], ["O", 0.9237, 0.0045, 0.8041], ["Al", 0.0281, 0.0507, 0.4821], ["Al", 0.9339, 0.2521, 0.0993], ["O", 0.5722, 0.0975, 0.4704], ["Al", 0.5436, 0.9391, 0.4307], ["Al", 0.8007, 0.7392, 0.9197], ["O", 0.5226, 0.9054, 0.5918], ["O", 0.9825, 0.5816, 0.2804], ["O", 0.6324, 0.4654, 0.1106], ["O", 0.3264, 0.7427, 0.0049], ["Al", 0.2146, 0.3445, 0.4297], ["O", 0.5541, 0.8727, 0.2824], ["O", 0.9549, 0.5472, 0.6573], ["Al", 0.9419, 0.8716, 0.7033], ["Al", 0.4053, 0.2328, 0.1202], ["O", 0.1646, 0.1888, 0.4003], ["O", 0.0779, 0.146, 0.8948], ["O", 0.6744, 0.2788, 0.5907], ["O", 0.4257, 0.6549, 0.5972], ["Al", 0.0691, 0.4284, 0.6251], ["Al", 0.2426, 0.7467, 0.1442], ["O", 0.0679, 0.7783, 0.6498], ["O", 0.7242, 0.062, 0.6574], ["O", 0.2489, 0.347, 0.598], ["O", 0.0139, 0.3628, 0.0145], ["O", 0.1743, 0.4037, 0.2756], ["Al", 0.1946, 0.8425, 0.5774], ["O", 0.5741, 0.0409, 0.8129], ["O", 0.9512, 0.7579, 0.8412], ["Al", 0.4875, 0.0703, 0.9372], ["O", 0.1759, 0.5508, 0.6611], ["Al", 0.2851, 0.6112, 0.9231], ["O", 0.2941, 0.8608, 0.6985], ["O", 0.1444, 0.9175, 0.929], ["Al", 0.8346, 0.832, 0.4887], ["O", 0.7526, 0.9601, 0.1739], ["O", 0.5088, 0.5742, 0.3318], ["O", 0.7238, 0.6671, 0.2446], ["Ta", 0.3575, 0.6356, 0.3715], ["O", 0.2362, 0.4783, 0.9995], ["Al", 0.2329, 0.1578, 0.9317], ["O", 0.7768, 0.2701, 0.1358], ["O", 0.6511, 0.719, 0.0098], ["Al", 0.4395, 0.7993, 0.6735], ["O", 0.4091, 0.3822, 0.178], ["Al", 0.8305, 0.5912, 0.3375], ["O", 0.8309, 0.669, 0.4732], ["O", 0.2868, 0.7695, 0.4561], ["O", 0.3361, 0.0387, 0.9008], ["O", 0.7046, 0.8846, 0.4263], ["O", 0.9338, 0.9389, 0.5506], ["O", 0.3695, 0.5402, 0.8052], ["O", 0.8566, 0.6191, 0.0329], ["Al", 0.7486, 0.0293, 0.8163], ["Al", 0.2399, 0.9031, 0.3394], ["Al", 0.082, 0.1402, 0.2619], ["Al", 0.5414, 0.4472, 0.2399], ["O", 0.8036, 0.4073, 0.9286], ["Al", 0.7951, 0.1642, 0.5555], ["O", 0.0615, 0.4038, 0.4706], ["O", 0.4785, 0.3989, 0.5983], ["Al", 0.767, 0.2924, 0.2996], ["O", 0.9531, 0.1623, 0.5916], ["O", 0.0475, 0.5286, 0.8661], ["O", 0.154, 0.9514, 0.4738], ["Al", 0.3149, 0.1184, 0.3422], ["Al", 0.6178, 0.3945, 0.6833], ["O", 0.7588, 0.6275, 0.8122], ["O", 0.6037, 0.3326, 0.3369], ["Al", 0.0612, 0.7834, 0.9589], ["O", 0.1743, 0.1107, 0.672], ["O", 0.2629, 0.2832, 0.8345]]}, "structure_after_r2scan": {"lattice_angstrom": [[11.263, 0.283, 0.183], [0.283, 11.153, -0.173], [0.183, -0.173, 10.984]], "sites_fractional": [["O", 0.6818, 0.5143, 0.6179], ["O", 0.3013, 0.5979, 0.1937], ["O", 0.5936, 0.3634, 0.838], ["O", 0.5163, 0.2073, 0.009], ["O", 0.0507, 0.3332, 0.741], ["O", 0.9863, 0.0992, 0.0971], ["O", 0.9492, 0.8895, 0.0422], ["Al", 0.033, 0.72, 0.25], ["O", 0.9989, 0.2765, 0.2431], ["O", 0.4217, 0.1078, 0.2104], ["O", 0.1018, 0.7207, 0.1008], ["O", 0.7486, 0.1607, 0.9096], ["O", 0.9128, 0.8188, 0.299], ["O", 0.7902, 0.1905, 0.4064], ["Al", 0.5607, 0.0546, 0.653], ["O", 0.4457, 0.1764, 0.6407], ["Al", 0.4516, 0.9464, 0.1877], ["Al", 0.0159, 0.4205, 0.3168], ["O", 0.3474, 0.834, 0.2224], ["Ta", 0.3459, 0.5168, 0.6395], ["O", 0.9824, 0.0422, 0.3235], ["Al", 0.5791, 0.8355, 0.9325], ["Al", 0.9179, 0.4869, 0.9543], ["Al", 0.0061, 0.0138, 0.9488], ["Al", 0.0633, 0.6471, 0.755], ["Ta", 0.8021, 0.6154, 0.6495], ["Al", 0.2628, 0.4472, 0.1459], ["O", 0.5085, 0.9453, 0.0352], ["O", 0.3826, 0.2644, 0.4048], ["Al", 0.2939, 0.2235, 0.6793], ["Al", 0.7113, 0.8426, 0.2669], ["Al", 0.2951, 0.8722, 0.8767], ["O", 0.2527, 0.2285, 0.0718], ["O", 0.3799, 0.9883, 0.4026], ["Ta", 0.6792, 0.3044, 0.97], ["Ta", 0.5322, 0.2559, 0.4807], ["Al", 0.0519, 0.1745, 0.7199], ["O", 0.209, 0.0228, 0.2502], ["O", 0.2918, 0.5178, 0.4462], ["O", 0.724, 0.8786, 0.8823], ["Al", 0.9099, 0.9632, 0.1939], ["O", 0.8375, 0.4332, 0.3322], ["Al", 0.7012, 0.6065, 0.099], ["O", 0.1714, 0.7557, 0.3096], ["O", 0.8052, 0.7902, 0.6513], ["Al", 0.1274, 0.3888, 0.8895], ["O", 0.1688, 0.6999, 0.8586], ["O", 0.4676, 0.8128, 0.828], ["O", 0.9145, 0.9944, 0.8072], ["Al", 0.0111, 0.0324, 0.4803], ["Al", 0.9383, 0.2538, 0.0993], ["O", 0.5752, 0.0934, 0.4683], ["Al", 0.5407, 0.9382, 0.4315], ["Al", 0.8017, 0.7387, 0.9235], ["O", 0.5168, 0.91, 0.5927], ["O", 0.9849, 0.5772, 0.2776], ["O", 0.6284, 0.4698, 0.1111], ["O", 0.3242, 0.7453, 0.9952], ["Al", 0.2217, 0.3524, 0.4216], ["O", 0.5554, 0.8787, 0.278], ["O", 0.9589, 0.5519, 0.6545], ["Al", 0.9346, 0.8651, 0.7039], ["Al", 0.3999, 0.2311, 0.1181], ["O", 0.1793, 0.2015, 0.3796], ["O", 0.0754, 0.1408, 0.8814], ["O", 0.671, 0.2765, 0.5966], ["O", 0.4288, 0.6545, 0.6079], ["Al", 0.0791, 0.4333, 0.6228], ["Al", 0.252, 0.7437, 0.1414], ["O", 0.0701, 0.7808, 0.6548], ["O", 0.7246, 0.0601, 0.656], ["O", 0.2517, 0.3532, 0.5927], ["O", 0.0097, 0.3613, 0.0094], ["O", 0.1769, 0.4116, 0.2709], ["Al", 0.1948, 0.8473, 0.5901], ["O", 0.5737, 0.0383, 0.8124], ["O", 0.9494, 0.7555, 0.8455], ["Al", 0.4837, 0.0681, 0.9382], ["O", 0.1757, 0.5548, 0.6628], ["Al", 0.28, 0.6091, 0.9201], ["O", 0.2908, 0.8606, 0.7102], ["O", 0.1432, 0.9173, 0.9303], ["Al", 0.8315, 0.8232, 0.4841], ["O", 0.7589, 0.9604, 0.1854], ["O", 0.4937, 0.5823, 0.3249], ["O", 0.7275, 0.6735, 0.2436], ["Ta", 0.34, 0.6465, 0.3607], ["O", 0.228, 0.4799, 0.9949], ["Al", 0.2253, 0.1581, 0.9292], ["O", 0.7819, 0.2738, 0.1364], ["O", 0.6473, 0.7211, 0.0124], ["Al", 0.4381, 0.8034, 0.672], ["O", 0.4084, 0.3794, 0.1753], ["Al", 0.8317, 0.5897, 0.3291], ["O", 0.8291, 0.662, 0.47], ["O", 0.3068, 0.7827, 0.473], ["O", 0.3343, 0.0381, 0.9049], ["O", 0.6991, 0.8752, 0.4283], ["O", 0.9243, 0.9271, 0.5475], ["O", 0.3677, 0.5328, 0.804], ["O", 0.8494, 0.614, 0.0319], ["Al", 0.7452, 0.0246, 0.8168], ["Al", 0.2482, 0.901, 0.3537], ["Al", 0.0888, 0.137, 0.2594], ["Al", 0.5329, 0.4484, 0.2386], ["O", 0.7999, 0.399, 0.9232], ["Al", 0.7931, 0.1649, 0.5597], ["O", 0.0655, 0.4055, 0.4682], ["O", 0.48, 0.4011, 0.596], ["Al", 0.7669, 0.2978, 0.3014], ["O", 0.9526, 0.152, 0.5923], ["O", 0.0383, 0.5268, 0.8654], ["O", 0.1489, 0.9508, 0.4826], ["Al", 0.3157, 0.1189, 0.3398], ["Al", 0.6121, 0.3986, 0.6873], ["O", 0.7642, 0.628, 0.8133], ["O", 0.6038, 0.3386, 0.335], ["Al", 0.0602, 0.7873, 0.9631], ["O", 0.1884, 0.1192, 0.6606], ["O", 0.2559, 0.2823, 0.8351]]}, "run_times": ["r²SCAN and HSE06 on the channel's crystal in our DFT code (8 atoms): 28 s on 16 vCPUs (AMD EPYC).", "melt and quench of the insulator on the channel with PET-MAD, 10 runs (266 atoms): 840 to 1,699 s each on 16 vCPUs (AMD EPYC, Intel Xeon).", "r²SCAN relaxation of the stack in our DFT code, 10 runs (266 atoms): 179 to 318 s each on 16 vCPUs (AMD EPYC, Intel Xeon).", "melt, quench and vibrations of the glass with PET-MAD, on its energy's gradient, 6 runs (120 atoms): 2,343 to 4,882 s each on 4 vCPUs (AMD EPYC, Intel Xeon).", "r²SCAN relaxation of the glass in our DFT code, 6 runs (120 atoms): 90 to 386 s each on 16 vCPUs (AMD EPYC, Intel Xeon).", "levels of the glass in our DFT code, once with HSE06 and twice with dielectric-dependent PBE0, 6 runs (120 atoms): 142 to 368 s each on 16 vCPUs (AMD EPYC)."]}